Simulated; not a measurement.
{"formula": "Co4AuGa5", "space_group": "P4/mmm", "property": "magnetic ground state among collinear orders", "method": {"name": "r²SCAN", "program": "dft", "known_error": "On metals of V to Ni other than oxides and halides in our tests, it told rightly whether a magnet has a net moment or is an antiferromagnet in 82 of 96, made strong magnets' net moments 14% too large on average, and gave moments to 13 of 22 that have no magnetic order. Its competing phases and elements may have used any of our builds. Put on one zero, their energies agreed within 0.13 meV per atom in nine of ten, but about one magnetic run in fifty ended in another state."}, "notes": ["The moments are spins alone, and a site's is that within a sphere whose radius is about 0.4 of its atom's shortest bond.", "A label such as Co1 counts that element's sites, in the structure's order.", "The values with spin–orbit coupling rest on a further run, with no atom moved and the spins started along c. All the others leave it out.", "r²SCAN puts the magnetic metals Cr, Fe and Co too low in energy beside many of their compounds, so one that has been made can seem unstable, most of all where that element is among its competing phases.", "Plain r²SCAN's moments in the antiferromagnetic metals that we tested were about right where the measured ones are large, but 1 to 2 μB too high where those are about 2 μB or less. Plain r²SCAN also gives moments, small or large, to many metals that have no magnetic order."], "caution": "Some of these results are doubtful; see the notes after them.", "structure": {"cell": {"a": 2.878, "c": 15.294}, "sites": [["Co", "2g", 0, 0, 0.2221], ["Co", "2g", 0, 0, 0.4082], ["Au", "1a", 0, 0, 0], ["Ga", "1d", 0.5, 0.5, 0.5], ["Ga", "2h", 0.5, 0.5, 0.1319], ["Ga", "2h", 0.5, 0.5, 0.3161]], "relaxed_in": "r²SCAN", "starting_structure": "a calculated one from the Alexandria database"}, "values": {"magnetic_order": "antiferromagnetic", "kind_of_order_is_decided_in_this_method": true, "net_moment_μB_per_formula_unit": 0.0, "site_moments_μB": {"Co1": [0.84, -0.84], "Co2": [0.71, -0.71]}, "with_spin_orbit": {"sizes_of_spin_moments_μB": {"Co": {"from": 0.72, "to": 0.85}}}, "without_it_on_the_same_k_points": {"sizes_of_spin_moments_μB": {"Co": {"from": 0.73, "to": 0.85}}}, "list_of_orders": [{"order": "the ground state's order (spins opposed in all of the Co2–Co2 pairs at 2.84 Å, none of the Co1–Co1 pairs at 2.86 Å, none of the Co2–Co2 pairs at 2.86 Å, all of the Co1–Co2 pairs at 2.88 Å and all of the Co1–Co1 pairs at 6.89 Å)", "energy_meV_per_magnetic_atom": -16.2}, {"order": "spins opposed in all of the Co2–Co2 pairs at 2.84 Å, none of the Co1–Co1 pairs at 2.86 Å, none of the Co2–Co2 pairs at 2.86 Å, all of the Co1–Co2 pairs at 2.88 Å and none of the Co1–Co1 pairs at 6.89 Å", "energy_meV_per_magnetic_atom": -15.2}, {"order": "spins opposed in all of the Co2–Co2 pairs at 2.84 Å, none of the Co1–Co1 pairs at 2.86 Å, none of the Co2–Co2 pairs at 2.86 Å, half of the Co1–Co2 pairs at 2.88 Å and none of the Co1–Co1 pairs at 6.89 Å", "energy_meV_per_magnetic_atom": -8.7}, {"order": "parallel spins", "energy_meV_per_magnetic_atom": 0}]}, "ground_state": {"method": "r²SCAN", "program": "dft", "energy_above_hull_meV_per_atom": 61}, "notes_on_the_results": {"notes": ["By their coarse meshes of k-points, the list's energies can be several meV off.", "In a separate calculation of its elastic constants at 0 K, a strain lowered the structure's energy, so it came out mechanically unstable. These values are for it undistorted.", "Spins are opposed in all of the Co2–Co2 pairs at 2.81 Å and in all of the Co1–Co2 pairs at 2.85 Å. The spins form alternating (001) layers, 2.8 to 6.8 Å apart.", "This is the lowest state found from 27 collinear starts. The list's distances and energies, per Co, are from rougher runs with fewer k-points, on the structure relaxed from parallel spins. With the two compared states relaxed and with the full k-points, this state lies 18.9 meV per Co below parallel spins. The list leaves out further states, from −6.5 up."]}}